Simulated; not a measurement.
{"material": "amorphous SiO₂/largely crystalline HfO₂ with an oxide layer of 75% Sc and 25% Mo", "family": "dipole layers between amorphous silica and largely crystalline hafnia", "design": {"dopant": "Sc", "codopant": "Mo", "share": 25}, "added_cations_1e14_per_cm2": {"Mo": 1.81, "Sc": 5.44}, "method": "Learned potentials made this structure. NEP89 quenched the two films, and PET-MAD relaxed them, and then, with every mass set to 25 u, melted the middle of the stack at 5000 K, held it at 3200 K for 4.5 ps, cooled it to 1400 K in 9 ps and then to 100 K, and relaxed it. r²SCAN at 500 eV (PAW, Γ point, dipole correction) then relaxed it for up to 12 steps, towards 0.12 eV/Å. Atoms tagged 0 stayed where the potentials put them, and those tagged 2 moved as one body. The undoped stacks' and crystalline oxides' values were calculated beforehand in the DFT code, with the same PAW files. A threshold shift is the vacuum step of a blank, which is the same stack with a layer of HfO₂, less this stack's.", "check_against_measurements": "This method missed its check: for six elements, differences between mean shifts were 0.32 V off, where 0.25 was allowed and predicting no change gives 0.44. That supports a large change's direction, and not its size. The other quantities are unchecked. No measured shift was compared for Mo. Measured with Sc alone, in other stacks: −0.05 V for a whole film of its oxide, with fixed charge taken out (Adachi et al., ECS Transactions 11(4), 157, 2007).", "limits": "There is no silicon channel, gate metal or fixed charge, and the layer was put at the interface by hand. The potentials have no explicit long-range electrostatics. PET-MAD's energies favour large dipoles more than r²SCAN's do, so it probably exaggerates differences between layers. The slab's free faces can set its gap. The melt's height is fixed by an assumed volume for each oxide, which the added thickness mostly repeats.", "note": "This is one small glass. Its step scatters from glass to glass by 0.6 to 1.2 V, depending on the layer, so only the mean of many is a prediction. A state's shares are as the DFT code divides it among the atoms, and another division would give other shares.", "zero_of_the_shifts": "The blank only adds HfO₂ to HfO₂, which should shift nothing, yet its vacuum step lies 0.26 ± 0.05 V from that of the stack with no layer, for an unknown cause. So the zero of these shifts is unsure by about that much, and those from the blank were mostly more negative than the measured ones. This layer's mean shift is negative from the blank and positive from the stack with no layer, so the calculation doesn't show which way it moves a threshold.", "threshold_shift_of_all_cells_V": {"mean": -0.052, "standard_error": 0.078, "cells": 125, "mean_from_the_stack_with_no_layer": 0.204}, "r2SCAN": {"vacuum_step_hafnia_less_silica_eV": -1.603, "slab_gap_eV": 1.948, "highest_filled_state_shares": {"O": 0.94, "Si": 0.03, "Hf": 0.0, "Sc": 0.02, "Mo": 0.0}, "lowest_empty_state_shares": {"O": 0.36, "Si": 0.0, "Hf": 0.02, "Sc": 0.03, "Mo": 0.58}, "threshold_shift_V": 0.264, "largest_force_left_eV_per_angstrom": 0.196, "dopants": {"Mo": {"effective_coordination_number": 4.09, "oxygen_bond_angstrom": 1.798, "share_of_its_oxygens_on_Si": 0.0, "share_of_its_oxygens_on_Hf": 0.44}, "Sc": {"effective_coordination_number": 4.79, "oxygen_bond_angstrom": 2.054, "share_of_its_oxygens_on_Si": 0.41, "share_of_its_oxygens_on_Hf": 0.62}}, "Si_O_Si_bridges": 39, "oxygens_on_one_Si": 18, "O_O_bonds": 0}, "structure_from_the_learned_potentials": {"cell_angstrom": [10.5, 10.5, 30.0], "elements": "O Si O O O O Si O O O Si O O O Si O O Si O Si O Si O O O Si O Si Si O Si Si O O O O Si O O O O O Si O O O O O Si Si Si Si O O O O O O O O Si O O Si Si Si O O Si O Si O Hf O O O Hf Hf Hf O O O Hf Hf O O O Hf Hf O O Hf O O O O Hf O O Hf Hf Hf O O O O O O Hf O Hf O O O O O Hf O Hf Hf O Hf O Hf O O O O O O Hf O Hf O O O O O Hf Hf O O O O Sc Sc O O O O O O O O O Sc Sc O Mo O O Sc O O Sc O Mo", "tags": "10101111011001011011101010001011110111000010000100101010010000010110110022222221112212211212111112211222112221112121212121212121221122121211121111111111111111111111111", "positions_angstrom": [[2.448, 10.499, 16.566], [9.276, 6.598, 9.164], [3.046, 0.11, 11.509], [2.996, 5.014, 5.447], [9.599, 3.57, 11.276], [1.233, 6.791, 13.282], [1.987, 5.513, 12.551], [1.939, 7.367, 18.39], [1.563, 6.036, 7.178], [8.502, 6.274, 10.64], [2.758, 1.566, 10.746], [9.256, 2.443, 7.731], [2.486, 1.594, 9.171], [8.011, 8.507, 12.552], [8.118, 1.306, 7.62], [1.432, 2.31, 11.321], [7.246, 9.21, 19.99], [5.619, 5.34, 8.718], [5.87, 0.63, 11.21], [3.536, 9.134, 10.768], [7.943, 0.193, 14.107], [3.418, 9.474, 7.701], [6.897, 2.757, 11.236], [8.483, 7.932, 8.645], [4.789, 8.093, 11.203], [4.455, 5.193, 6.15], [5.246, 6.572, 5.787], [1.819, 4.564, 6.514], [8.695, 10.001, 12.869], [4.248, 5.209, 7.808], [5.378, 2.122, 11.726], [0.605, 3.581, 10.684], [2.299, 8.184, 10.959], [1.354, 4.954, 11.172], [0.328, 7.123, 9.11], [9.131, 6.059, 13.074], [2.504, 6.07, 17.461], [3.535, 5.888, 12.271], [0.644, 3.569, 9.018], [4.739, 2.2, 7.864], [10.146, 8.079, 6.736], [4.772, 8.794, 7.125], [8.931, 7.284, 11.975], [6.522, 4.073, 8.199], [7.016, 1.912, 6.586], [3.622, 9.763, 9.304], [6.17, 6.789, 8.246], [8.499, 0.432, 11.466], [5.922, 2.996, 7.108], [5.887, 7.631, 6.872], [7.322, 1.174, 10.66], [8.675, 8.676, 7.22], [5.8, 10.113, 17.38], [8.685, 10.321, 7.269], [4.065, 2.529, 10.9], [0.257, 4.085, 6.411], [2.465, 3.141, 7.035], [1.552, 4.433, 13.733], [2.119, 8.528, 7.554], [7.323, 1.287, 9.035], [10.026, 3.853, 7.864], [3.101, 0.407, 6.968], [5.366, 3.873, 5.848], [6.258, 5.581, 14.134], [0.922, 7.451, 7.617], [7.711, 7.187, 16.296], [10.18, 8.017, 11.383], [9.201, 5.213, 8.265], [4.861, 6.482, 11.549], [5.273, 5.508, 10.282], [3.167, 1.871, 7.716], [7.318, 8.254, 6.382], [9.731, 2.487, 23.024], [8.376, 9.491, 24.484], [3.125, 5.986, 24.494], [8.375, 5.986, 24.486], [9.744, 5.986, 23.017], [7.074, 4.234, 24.123], [9.743, 9.488, 23.015], [9.592, 5.87, 20.851], [7.001, 6.537, 17.599], [6.628, 1.103, 19.775], [1.829, 7.736, 24.124], [7.08, 7.737, 24.115], [4.295, 4.255, 19.066], [8.317, 0.751, 22.534], [5.926, 2.489, 24.552], [7.334, 0.146, 15.984], [8.417, 7.691, 20.428], [3.067, 4.229, 22.543], [9.235, 6.632, 15.985], [1.821, 0.739, 24.131], [4.184, 9.601, 20.933], [1.814, 9.624, 19.896], [4.721, 7.898, 19.138], [5.512, 2.539, 17.132], [5.498, 9.774, 19.302], [0.673, 2.487, 24.553], [5.596, 4.234, 22.739], [5.395, 2.582, 19.119], [2.813, 4.294, 20.388], [4.491, 5.987, 23.021], [0.348, 4.234, 22.741], [5.936, 5.992, 24.544], [0.029, 9.47, 16.359], [6.818, 3.967, 19.199], [3.08, 7.739, 22.54], [5.595, 0.741, 22.739], [4.479, 2.488, 23.03], [3.469, 2.519, 15.568], [2.747, 0.879, 20.474], [4.259, 6.048, 20.831], [5.937, 9.485, 24.545], [1.865, 4.838, 18.405], [5.606, 7.738, 22.727], [1.752, 2.56, 20.301], [7.074, 0.74, 24.122], [4.026, 0.874, 18.852], [4.491, 9.488, 23.023], [0.078, 5.904, 14.785], [3.117, 2.49, 24.512], [3.036, 7.756, 20.338], [8.318, 4.228, 22.535], [8.291, 4.336, 20.419], [0.684, 5.99, 24.548], [4.079, 6.103, 17.354], [3.125, 9.49, 24.495], [9.118, 2.507, 20.832], [0.347, 0.741, 22.74], [3.066, 0.75, 22.544], [5.515, 5.964, 18.874], [5.671, 0.901, 15.218], [1.822, 4.234, 24.13], [8.368, 2.489, 24.503], [7.088, 6.184, 20.344], [0.358, 7.738, 22.731], [7.813, 8.791, 16.324], [8.331, 7.739, 22.53], [8.508, 0.588, 20.333], [5.339, 3.02, 15.073], [9.583, 9.44, 20.971], [0.683, 9.484, 24.546], [4.268, 2.466, 20.93], [6.85, 6.801, 14.968], [4.309, 0.842, 16.72], [0.404, 6.037, 19.224], [7.21, 4.236, 13.945], [9.738, 7.68, 18.906], [1.745, 6.095, 20.679], [10.091, 4.003, 15.65], [9.501, 4.217, 18.565], [9.597, 0.414, 18.727], [8.414, 1.922, 16.723], [1.606, 5.939, 16.096], [6.11, 6.118, 12.563], [1.694, 3.138, 15.248], [8.08, 4.458, 12.053], [0.748, 2.318, 17.277], [1.219, 10.246, 15.306], [10.249, 9.887, 13.317], [5.094, 2.487, 13.211], [0.279, 9.363, 18.537], [4.941, 4.963, 14.808], [2.115, 9.18, 14.241], [1.146, 8.695, 12.415], [0.895, 1.422, 14.705], [9.714, 3.062, 17.157]]}, "structure_after_r2SCAN": {"cell_angstrom": [10.5, 10.5, 30.0], "elements": "O Si O O O O Si O O O Si O O O Si O O Si O Si O Si O O O Si O Si Si O Si Si O O O O Si O O O O O Si O O O O O Si Si Si Si O O O O O O O O Si O O Si Si Si O O Si O Si O Hf O O O Hf Hf Hf O O O Hf Hf O O O Hf Hf O O Hf O O O O Hf O O Hf Hf Hf O O O O O O Hf O Hf O O O O O Hf O Hf Hf O Hf O Hf O O O O O O Hf O Hf O O O O O Hf Hf O O O O Sc Sc O O O O O O O O O Sc Sc O Mo O O Sc O O Sc O Mo", "tags": "10101111011001011011101010001011110111000010000100101010010000010110110022222221112212211212111112211222112221112121212121212121221122121211121111111111111111111111111", "positions_angstrom": [[2.73, 10.73, 16.309], [9.276, 6.598, 9.164], [3.063, 0.144, 11.504], [2.996, 5.014, 5.447], [9.688, 3.703, 11.318], [1.236, 6.923, 13.136], [2.046, 5.655, 12.488], [2.086, 8.019, 18.252], [1.563, 6.036, 7.178], [8.522, 6.337, 10.646], [2.8, 1.604, 10.734], [9.256, 2.443, 7.731], [2.486, 1.594, 9.171], [8.006, 8.667, 12.465], [8.118, 1.306, 7.62], [1.495, 2.376, 11.324], [7.393, 9.901, 19.817], [5.619, 5.34, 8.718], [5.963, 0.788, 11.34], [3.55, 9.166, 10.77], [7.914, 0.478, 13.856], [3.418, 9.474, 7.701], [6.986, 2.902, 11.148], [8.483, 7.932, 8.645], [4.835, 8.173, 11.155], [4.455, 5.193, 6.15], [5.246, 6.572, 5.787], [1.819, 4.564, 6.514], [8.725, 10.148, 12.753], [4.248, 5.209, 7.808], [5.452, 2.324, 11.68], [0.674, 3.648, 10.683], [2.329, 8.201, 10.965], [1.469, 5.011, 11.117], [0.328, 7.123, 9.11], [9.164, 6.246, 13.054], [2.62, 6.728, 17.282], [3.611, 5.993, 12.258], [0.644, 3.569, 9.018], [4.739, 2.2, 7.864], [10.146, 8.079, 6.736], [4.772, 8.794, 7.125], [8.941, 7.435, 11.931], [6.522, 4.073, 8.199], [7.016, 1.912, 6.586], [3.622, 9.763, 9.304], [6.17, 6.789, 8.246], [8.621, 0.541, 11.329], [5.922, 2.996, 7.108], [5.887, 7.631, 6.872], [7.374, 1.288, 10.654], [8.675, 8.676, 7.22], [5.971, 10.629, 17.223], [8.685, 10.321, 7.269], [4.123, 2.544, 10.808], [0.257, 4.085, 6.411], [2.465, 3.141, 7.035], [1.633, 4.643, 13.726], [2.119, 8.528, 7.554], [7.323, 1.287, 9.035], [10.026, 3.853, 7.864], [3.101, 0.407, 6.968], [5.366, 3.873, 5.848], [6.392, 5.96, 14.098], [0.922, 7.451, 7.617], [7.882, 7.639, 16.162], [10.158, 8.186, 11.293], [9.201, 5.213, 8.265], [4.922, 6.571, 11.512], [5.303, 5.53, 10.286], [3.167, 1.871, 7.716], [7.318, 8.254, 6.382], [9.825, 3.164, 22.832], [8.47, 10.168, 24.293], [3.219, 6.664, 24.303], [8.47, 6.663, 24.294], [9.838, 6.662, 22.826], [7.168, 4.911, 23.932], [9.838, 10.165, 22.824], [9.7, 6.52, 20.633], [7.131, 7.091, 17.487], [6.71, 1.768, 19.64], [1.923, 8.413, 23.933], [7.175, 8.414, 23.924], [4.372, 4.867, 18.843], [8.411, 1.428, 22.342], [6.02, 3.166, 24.361], [7.436, 0.574, 15.75], [8.5, 8.331, 20.239], [3.162, 4.906, 22.352], [9.367, 6.982, 15.941], [1.915, 1.416, 23.94], [4.291, 10.271, 20.754], [1.926, 10.292, 19.749], [4.863, 8.535, 19.016], [5.722, 3.048, 16.954], [5.623, 10.408, 19.137], [0.767, 3.164, 24.362], [5.69, 4.911, 22.548], [5.489, 3.217, 18.895], [2.908, 4.947, 20.19], [4.585, 6.664, 22.83], [0.442, 4.911, 22.549], [6.03, 6.669, 24.352], [0.143, 10.059, 16.454], [6.879, 4.624, 19.083], [3.174, 8.416, 22.348], [5.689, 1.418, 22.548], [4.573, 3.165, 22.839], [3.589, 2.934, 15.489], [2.885, 1.555, 20.287], [4.354, 6.673, 20.638], [6.031, 10.162, 24.354], [1.969, 5.5, 18.239], [5.7, 8.415, 22.536], [1.856, 3.21, 20.111], [7.168, 1.417, 23.931], [4.148, 1.483, 18.648], [4.585, 10.166, 22.832], [0.185, 6.127, 14.771], [3.211, 3.167, 24.321], [3.147, 8.412, 20.146], [8.412, 4.905, 22.344], [8.411, 4.977, 20.218], [0.778, 6.667, 24.356], [4.196, 6.778, 17.205], [3.219, 10.167, 24.304], [9.209, 3.175, 20.738], [0.441, 1.418, 22.549], [3.16, 1.428, 22.353], [5.605, 6.575, 18.712], [5.769, 1.379, 15.032], [1.917, 4.911, 23.939], [8.462, 3.166, 24.312], [7.197, 6.845, 20.189], [0.452, 8.414, 22.539], [7.996, 9.242, 16.151], [8.425, 8.416, 22.339], [8.56, 1.307, 20.217], [5.456, 3.486, 14.937], [9.725, 10.171, 20.708], [0.777, 10.161, 24.355], [4.366, 3.116, 20.736], [7.025, 7.207, 14.844], [4.433, 1.303, 16.532], [0.536, 6.724, 19.027], [7.274, 4.543, 13.992], [9.858, 8.366, 18.757], [1.841, 6.762, 20.515], [10.337, 4.271, 15.748], [9.629, 4.461, 18.453], [9.748, 1.457, 18.602], [8.613, 2.229, 16.394], [1.702, 6.619, 15.95], [6.221, 6.326, 12.49], [1.738, 3.268, 15.154], [8.163, 4.61, 12.061], [1.067, 2.533, 17.107], [1.369, 10.455, 15.216], [10.235, 9.996, 13.302], [5.145, 3.002, 13.05], [0.31, 10.112, 18.554], [5.05, 5.439, 14.794], [2.057, 9.198, 14.219], [1.135, 8.833, 12.353], [1.143, 1.542, 14.415], [9.931, 3.144, 17.22]]}, "run_times": ["melt and quench of 2 cells with the learned potential PET-MAD, 64 runs (167 atoms): 2,486 to 5,265 s each on 4 vCPUs (AMD EPYC, Intel Xeon).", "r²SCAN relaxation, 127 runs (167 atoms): 100 to 968 s each on 16 vCPUs (AMD EPYC, Intel Xeon).", "HSE06 single point, 4 runs (167 atoms): 435 to 449 s each on 16 vCPUs (AMD EPYC)."]}